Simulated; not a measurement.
{"formula": "Sr2CoPtN", "space_group": "P4/mmm", "property": "electric field gradients and quadrupole couplings", "method": {"name": "r²SCAN", "program": "dft", "known_error": "In our tests on 74 crystals, none a known magnet or with a U, 83 quadrupole couplings lay typically 10% from the measured ones, but small ones can be far off, and in four salts with nearly degenerate d orbitals Fe's Mössbauer splittings were mostly 1.6 to 3 times too large."}, "notes": ["The gradients are for atoms at rest. Vzz is the tensor's principal value of largest size. A coupling is the size of eQVzz/h, for the isotope's tabulated quadrupole moment Q (Stone, IAEA, INDC(NDS)-0833, 2021).", "Spin–orbit coupling is left out, which can move the gradients at and beside Pt. In our tests it moved some heavy elements' by next to nothing, and Bi's in Bi₂Se₃ by over half.", "The gradients are those of the magnetic state, whose order, uneven filling of the orbitals or slight distortion can give a site a gradient or an asymmetry that the structure's symmetry forbids. Where it makes a site's atoms differ, the largest is given. An NQR line leaves out the hyperfine field of that order, which would split it.", "The remaining notes are on the crystal's structure and ground state.", "r²SCAN can give a metal moments that are too large, or that the real one lacks, and can choose the wrong order."], "caution": "Some of these results are doubtful; see the notes after them.", "structure": {"cell": {"a": 5.331, "c": 3.557}, "sites": [["Sr", "2e", 0, 0.5, 0.5], ["Co", "1a", 0, 0, 0], ["Pt", "1c", 0.5, 0.5, 0], ["N", "1b", 0, 0, 0.5]], "relaxed_in": "r²SCAN", "starting_structure": "a calculated one from the Alexandria database"}, "values": {"sites": {"Sr": {"Vzz_1e21_V_per_m2": -10.3, "asymmetry": 0.78, "isotope": "87Sr", "quadrupole_coupling_size_MHz": 75.8, "highest_NQR_line_MHz": 12.0}, "Co": {"Vzz_1e21_V_per_m2": -0.11, "asymmetry": 0.19, "Vzz_axis": "along c (towards a neighbouring N)", "isotope": "59Co", "quadrupole_coupling_size_MHz": 1.15, "highest_NQR_line_MHz": 0.246}, "Pt": {"Vzz_1e21_V_per_m2": null}, "N": {"Vzz_1e21_V_per_m2": -2.28, "asymmetry": 0.01, "isotope": "14N", "quadrupole_coupling_size_MHz": 1.13, "highest_NQR_line_MHz": 0.846}}}, "ground_state": {"method": "r²SCAN", "program": "dft", "energy_above_hull_meV_per_atom": 52, "magnetic_order": "antiferromagnetic"}, "notes_on_the_results": {"notes": ["In 10²¹ V/m², Vzz comes out as −9.8 (asymmetry 0.02) at Pt. That isn't given as a value, since it's what is left of large parts that cancel, on which our codes have disagreed.", "By Löwdin's projections, Co's d orbitals hold 7.65 electrons, and dxy + dx²−y² − (dxz + dyz)/2 − dz² is +0.99, with z along the axis of Vzz. These counts move charge from anions to cations, so they compare only between sites with like neighbours, and to about 0.03 electron. A positive imbalance makes Vzz more positive, but uneven p orbitals, which aren't counted, often outweigh it.", "At Sr and N, a coarser mesh of k-points may change the gradient by up to a quarter, or by 0.04 × 10²¹ V/m² where it is small.", "The remaining notes are on the crystal's structure and ground state.", "The ground state's bands, in r²SCAN, touch or overlap only slightly, and that functional can close a real gap.", "Spin–orbit coupling takes the ground state's density of states at the Fermi level from 0.03 to 0.08 per eV per atom."]}, "run_times": {"this_property": ["r²SCAN single point with electric field gradients, 2 runs (10 atoms, spin-polarised): 27 s (864 k-points) and 53 s (1,920 k-points) on 16 vCPUs (AMD EPYC).", "r²SCAN single point (10 atoms, 504 k-points, spin-polarised): 27 s on 16 vCPUs (AMD EPYC).", "Together these used 29 vCPU-minutes."]}}